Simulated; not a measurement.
{"formula": "Tl2LaYSe4", "space_group": "P2/m", "property": "electric field gradients and quadrupole couplings", "method": {"name": "r²SCAN+rVV10", "program": "dft", "known_error": "In our tests on 74 crystals, 83 quadrupole couplings of various elements lay typically 10% from the measured ones, and within 25% four times in five, though small ones can be far off."}, "notes": ["The gradients are for atoms at rest. Vzz is the tensor's principal value of largest size. A coupling is the size of eQVzz/h, for the isotope's tabulated quadrupole moment Q (Stone, IAEA, INDC(NDS)-0833, 2021). A site's number counts its element's sites in the structure's order.", "Spin–orbit coupling is left out, which can move the gradients at and beside Tl. In our tests it moved some heavy elements' by next to nothing, and Bi's in Bi₂Se₃ by over half.", "We haven't compared a gradient at Tl1 and Tl2 with measurement, so the known error doesn't cover it.", "The remaining notes are on the crystal's structure and ground state.", "The gap in r²SCAN+rVV10 is typically 20 to 30% too narrow, by our tests."], "values": {"sites": {"Tl1": {"Vzz_1e21_V_per_m2": -4.84, "asymmetry": 0.05}, "Tl2": {"Vzz_1e21_V_per_m2": -5.71, "asymmetry": 0.04}, "La": {"Vzz_1e21_V_per_m2": 3.79, "asymmetry": 0.53, "Vzz_axis": "at 63° to its shortest bond (to Se)", "isotope": "139La", "quadrupole_coupling_size_MHz": 18.9, "highest_NQR_line_MHz": 3.92}, "Y": {"Vzz_1e21_V_per_m2": 1.35, "asymmetry": 0.11}, "Se1": {"Vzz_1e21_V_per_m2": 3.7, "asymmetry": 0.74}, "Se2": {"Vzz_1e21_V_per_m2": -3.29, "asymmetry": 0.38}}}, "structure": {"cell": {"a": 7.391, "b": 4.261, "c": 8.036, "beta": 107.77}, "sites": [["Tl", "1a", 0, 0, 0], ["Tl", "1e", 0.5, 0.5, 0], ["La", "1f", 0, 0.5, 0.5], ["Y", "1g", 0.5, 0, 0.5], ["Se", "2m", 0.249, 0, 0.7128], ["Se", "2n", 0.2745, 0.5, 0.2918]], "relaxed_in": "r²SCAN+rVV10", "starting_structure": "a calculated one from the Alexandria database"}, "ground_state": {"method": "r²SCAN+rVV10", "program": "dft", "energy_above_hull_meV_per_atom": 9, "magnetic_order": "none"}, "run_times": {"this_property": ["r²SCAN+rVV10 single point with electric field gradients (8 atoms, 168 k-points): 45 s on 4 vCPUs (Intel Xeon)."]}}